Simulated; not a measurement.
{"material": "amorphous Ta₀.₆Si₀.₄O₂.₃ on In₂AsP", "family": "amorphous insulators on silicon, germanium and other cubic channels", "design": {"channel": "In2AsP", "host": "Ta", "guest": "Si", "share": 0.4, "nitrogen": 0}, "what": "one cell of amorphous Ta₀.₆Si₀.₄O₂.₃", "formula": "Ta18O69Si12", "method": "Quenched from the melt with the learned potential PET-MAD, which also gave the vibrations, and relaxed with its cell in r²SCAN (our DFT code). The gap with vibrations is from one snapshot, so its difference from the gap at rest is noisy. A gap is at Γ. It passes over one filled level for every 20 anions, and up to as many empty ones that are spread over fewer than ten atoms. The optical permittivity is from r²SCAN in VASP.", "check_against_measurements": {"summary": "This method failed its check, against internal photoemission from one group on 12 channels and photoemission from seven groups on silicon. Between channels, a change in the insulator's conduction edge over the channel's valence edge was 0.68 eV off (root mean square), where 0.5 was allowed and predicting no change gives 0.70. A change of insulator was 0.69 eV off for electrons, against 0.64, and 0.87 for holes, against 0.92. Without silica, both were about twice as far off as predicting no change. Against internal photoemission, the conduction edges of insulators other than silica lay 0.5 eV too low on silicon, on average, and 0.5 eV too high on germanium. Barriers for holes were 0.7 eV too high on average, and Al₂O₃'s and HfO₂'s on silicon 0.9 to 2.3 eV too high. Nine of the alloy channels weren't compared, SiGe among them. The channel's gap, which the barrier for electrons subtracts, is unchecked, as are the density, the permittivity and the bonds.", "properties": {}}, "caveats": ["By our own rule, a cell is partly crystallised if its cations' strongest Bragg peak is over half a perfect crystal's. Glassy ones have 0.15 to 0.4 of it, and some lie between.", "The hybrid's gaps of these glasses can miss those of real films by about 2 eV either way. Silica's is 9.9 eV against a measured 8.9 (Afanas'ev and Stesmans, 2000)."], "quench_ps": 13.8, "partly_crystallised": false, "density_g_cm3": 5.148, "optical_permittivity_zz": 3.117, "gap_ev": {"r2scan": 4.357, "hse06": 5.474, "dielectric_dependent_pbe0": 6.931, "dielectric_dependent_pbe0_with_vibrations": 6.562}, "cations": {"Si": {"anions_around": 4.0, "median_bond_angstrom": 1.625}, "Ta": {"anions_around": 5.444, "median_bond_angstrom": 1.931}}, "largest_force_left_ev_angstrom": 0.054, "structure_from_learned_potential": {"lattice_angstrom": [[11.44, 0.0, 0.0], [0.0, 11.44, 0.0], [0.0, 0.0, 11.44]], "sites_fractional": [["O", 0.6389, 0.9303, 0.0274], ["Si", 0.3231, 0.7766, 0.0031], ["Ta", 0.4046, 0.948, 0.6433], ["O", 0.963, 0.6126, 0.0391], ["O", 0.348, 0.4842, 0.3067], ["O", 0.3583, 0.3014, 0.666], ["O", 0.9513, 0.4127, 0.9256], ["Si", 0.4763, 0.2358, 0.6145], ["O", 0.8641, 0.0369, 0.8779], ["O", 0.3656, 0.7003, 0.4079], ["Ta", 0.0146, 0.0129, 0.4428], ["O", 0.839, 0.1788, 0.0632], ["O", 0.7712, 0.402, 0.0725], ["O", 0.2742, 0.0379, 0.6981], ["O", 0.9582, 0.1789, 0.5021], ["Ta", 0.8963, 0.7648, 0.0659], ["O", 0.0772, 0.1111, 0.0637], ["O", 0.2476, 0.4973, 0.7723], ["Ta", 0.783, 0.1644, 0.4701], ["O", 0.243, 0.3191, 0.1838], ["O", 0.2736, 0.0925, 0.1829], ["Ta", 0.5863, 0.8088, 0.14], ["O", 0.9533, 0.7515, 0.2253], ["O", 0.0916, 0.1147, 0.3313], ["Ta", 0.7363, 0.058, 0.9947], ["O", 0.4525, 0.8791, 0.7804], ["O", 0.852, 0.9893, 0.4398], ["O", 0.7981, 0.2853, 0.7903], ["Ta", 0.9973, 0.9986, 0.9653], ["O", 0.9653, 0.4024, 0.4567], ["Si", 0.8461, 0.6785, 0.5282], ["O", 0.6471, 0.0762, 0.4333], ["O", 0.483, 0.696, 0.2114], ["O", 0.3444, 0.5258, 0.1026], ["O", 0.0766, 0.9925, 0.5917], ["O", 0.5922, 0.2657, 0.6878], ["O", 0.1591, 0.4921, 0.9877], ["Ta", 0.4937, 0.7119, 0.8243], ["O", 0.7308, 0.7353, 0.1107], ["O", 0.5339, 0.888, 0.5334], ["O", 0.272, 0.7455, 0.129], ["Ta", 0.8446, 0.2989, 0.1826], ["Si", 0.03, 0.5289, 0.9481], ["O", 0.161, 0.6471, 0.6232], ["O", 0.6227, 0.1645, 0.0781], ["Ta", 0.6652, 0.9103, 0.4429], ["Si", 0.1262, 0.5489, 0.7196], ["O", 0.6389, 0.8661, 0.2917], ["Ta", 0.1341, 0.1941, 0.1932], ["O", 0.4219, 0.134, 0.9711], ["O", 0.6576, 0.1131, 0.8522], ["Ta", 0.063, 0.3114, 0.5575], ["O", 0.808, 0.4268, 0.293], ["O", 0.7601, 0.1217, 0.634], ["Ta", 0.5167, 0.2704, 0.012], ["O", 0.0432, 0.5977, 0.8225], ["O", 0.8059, 0.1922, 0.3029], ["O", 0.4712, 0.0964, 0.6039], ["O", 0.0598, 0.4369, 0.6619], ["O", 0.7563, 0.7824, 0.4953], ["Ta", 0.3259, 0.6458, 0.2563], ["Si", 0.7019, 0.1911, 0.7421], ["O", 0.9665, 0.6918, 0.4532], ["Ta", 0.3164, 0.5012, 0.9229], ["O", 0.1588, 0.6658, 0.3126], ["Si", 0.1367, 0.0641, 0.7031], ["O", 0.8621, 0.9452, 0.0731], ["Ta", 0.3152, 0.672, 0.5623], ["Si", 0.3372, 0.367, 0.5381], ["O", 0.0893, 0.0205, 0.8276], ["Si", 0.3527, 0.409, 0.1869], ["Si", 0.039, 0.7378, 0.3375], ["Ta", 0.3668, 0.022, 0.0743], ["O", 0.0692, 0.8751, 0.3743], ["O", 0.3339, 0.5058, 0.5411], ["O", 0.7709, 0.5463, 0.8342], ["O", 0.4644, 0.9389, 0.1668], ["Si", 0.7888, 0.6834, 0.7958], ["O", 0.7906, 0.5532, 0.4932], ["O", 0.8447, 0.7573, 0.8995], ["Ta", 0.7848, 0.4023, 0.9067], ["O", 0.374, 0.3529, 0.9438], ["O", 0.4556, 0.3028, 0.4852], ["O", 0.1047, 0.1996, 0.6764], ["O", 0.8564, 0.6871, 0.6705], ["Si", 0.8281, 0.4326, 0.431], ["O", 0.4724, 0.3385, 0.1577], ["O", 0.4351, 0.6743, 0.6727], ["O", 0.0078, 0.3052, 0.1903], ["O", 0.3003, 0.8423, 0.574], ["O", 0.4759, 0.5598, 0.8794], ["O", 0.7549, 0.3253, 0.4929], ["O", 0.4716, 0.7735, 0.9951], ["O", 0.651, 0.7261, 0.7865], ["O", 0.2867, 0.9134, 0.9815], ["O", 0.6168, 0.3558, 0.9185], ["O", 0.2094, 0.3223, 0.485], ["O", 0.2991, 0.691, 0.8955], ["O", 0.0382, 0.8449, 0.9994]]}, "structure_after_r2scan": {"lattice_angstrom": [[11.39, -0.031, 0.297], [-0.031, 11.597, 0.118], [0.297, 0.118, 11.481]], "sites_fractional": [["O", 0.6322, 0.9328, 0.0247], ["Si", 0.3371, 0.7888, 0.0072], ["Ta", 0.4078, 0.9436, 0.6423], ["O", 0.9477, 0.6096, 0.0369], ["O", 0.3408, 0.4832, 0.3074], ["O", 0.3571, 0.2957, 0.6744], ["O", 0.9488, 0.4087, 0.9321], ["Si", 0.4791, 0.2313, 0.6257], ["O", 0.8684, 0.0543, 0.8855], ["O", 0.3549, 0.6955, 0.4086], ["Ta", 0.0198, 0.0109, 0.4315], ["O", 0.7899, 0.1833, 0.0818], ["O", 0.7639, 0.4079, 0.0811], ["O", 0.2713, 0.0346, 0.68], ["O", 0.9673, 0.1759, 0.4912], ["Ta", 0.8934, 0.7628, 0.065], ["O", 0.0796, 0.102, 0.0498], ["O", 0.2516, 0.5121, 0.7763], ["Ta", 0.7909, 0.164, 0.4777], ["O", 0.2275, 0.3272, 0.1877], ["O", 0.2894, 0.111, 0.152], ["Ta", 0.5794, 0.8096, 0.1444], ["O", 0.9494, 0.7503, 0.2219], ["O", 0.0985, 0.1103, 0.3129], ["Ta", 0.7342, 0.0587, 0.9961], ["O", 0.4548, 0.876, 0.7774], ["O", 0.8569, 0.9884, 0.4372], ["O", 0.7976, 0.3005, 0.7909], ["Ta", 0.0017, 0.9922, 0.9601], ["O", 0.973, 0.404, 0.4711], ["Si", 0.8427, 0.6778, 0.5292], ["O", 0.6568, 0.0727, 0.4473], ["O", 0.4835, 0.6914, 0.2155], ["O", 0.3338, 0.5309, 0.1054], ["O", 0.0783, 0.986, 0.5776], ["O", 0.591, 0.2691, 0.6967], ["O", 0.1508, 0.5032, 0.991], ["Ta", 0.4966, 0.7114, 0.8208], ["O", 0.7287, 0.7391, 0.1095], ["O", 0.5304, 0.8879, 0.5249], ["O", 0.2793, 0.7509, 0.1317], ["Ta", 0.8394, 0.306, 0.1882], ["Si", 0.0217, 0.5277, 0.949], ["O", 0.1606, 0.6367, 0.6168], ["O", 0.5541, 0.1374, 0.0838], ["Ta", 0.6703, 0.9092, 0.4384], ["Si", 0.1275, 0.5427, 0.7197], ["O", 0.6452, 0.8717, 0.2884], ["Ta", 0.1387, 0.1895, 0.1739], ["O", 0.4093, 0.147, 0.9326], ["O", 0.66, 0.1257, 0.8619], ["Ta", 0.0697, 0.306, 0.5615], ["O", 0.8279, 0.4288, 0.3015], ["O", 0.7669, 0.132, 0.6438], ["Ta", 0.4932, 0.2721, 0.9985], ["O", 0.0362, 0.5901, 0.819], ["O", 0.8039, 0.2002, 0.3113], ["O", 0.4818, 0.0935, 0.6202], ["O", 0.0763, 0.4227, 0.6708], ["O", 0.7513, 0.7785, 0.4965], ["Ta", 0.3195, 0.6443, 0.2561], ["Si", 0.7045, 0.2041, 0.7487], ["O", 0.9634, 0.6947, 0.4498], ["Ta", 0.3122, 0.5158, 0.9272], ["O", 0.1518, 0.6636, 0.3058], ["Si", 0.1326, 0.0517, 0.6898], ["O", 0.8583, 0.9439, 0.0666], ["Ta", 0.3215, 0.6648, 0.5667], ["Si", 0.346, 0.3621, 0.5457], ["O", 0.0835, 0.9969, 0.812], ["Si", 0.3415, 0.4118, 0.1877], ["Si", 0.0347, 0.7396, 0.3303], ["Ta", 0.4071, 0.0376, 0.0654], ["O", 0.069, 0.8747, 0.3602], ["O", 0.3462, 0.4992, 0.5465], ["O", 0.7743, 0.5542, 0.8469], ["O", 0.4581, 0.9273, 0.1746], ["Si", 0.794, 0.6884, 0.7991], ["O", 0.793, 0.5506, 0.4997], ["O", 0.8527, 0.7644, 0.8946], ["Ta", 0.7815, 0.4086, 0.9143], ["O", 0.3605, 0.3646, 0.9467], ["O", 0.4657, 0.2964, 0.4948], ["O", 0.0951, 0.1858, 0.6739], ["O", 0.858, 0.6866, 0.6691], ["Si", 0.8372, 0.4318, 0.4411], ["O", 0.4569, 0.3391, 0.1489], ["O", 0.4454, 0.6701, 0.6724], ["O", 0.0007, 0.2881, 0.1669], ["O", 0.305, 0.83, 0.5868], ["O", 0.4765, 0.5609, 0.8803], ["O", 0.7612, 0.3233, 0.5003], ["O", 0.4838, 0.7687, 0.9957], ["O", 0.6574, 0.7301, 0.788], ["O", 0.3188, 0.9254, 0.9838], ["O", 0.616, 0.3543, 0.9257], ["O", 0.2203, 0.3176, 0.4911], ["O", 0.3077, 0.7023, 0.9025], ["O", 0.0412, 0.842, 0.0036]]}, "run_times": ["r²SCAN and HSE06 on the channel's crystal in our DFT code (8 atoms): 118 s on 16 vCPUs (AMD EPYC).", "melt, quench and vibrations of the glass with PET-MAD, 6 runs (99 atoms): 1,942 to 2,043 s each on 4 vCPUs (AMD EPYC).", "r²SCAN relaxation of the glass in our DFT code, 6 runs (99 atoms): 217 to 488 s each on 16 vCPUs (AMD EPYC, Intel Xeon).", "levels of the glass in our DFT code, once with HSE06 and twice with dielectric-dependent PBE0, 6 runs (99 atoms): 219 to 528 s each on 16 vCPUs (AMD EPYC, Intel Xeon).", "melt and quench of the insulator on the channel with PET-MAD, 10 runs (255 atoms): 766 to 1,363 s each on 16 vCPUs (AMD EPYC, Intel Xeon).", "r²SCAN relaxation of the stack in our DFT code, 10 runs (255 atoms): 308 to 618 s each on 16 vCPUs (AMD EPYC, Intel Xeon)."]}